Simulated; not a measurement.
{"formula": "Yb2Zn(SO4)2(TeO3)2", "space_group": "P-1", "property": "magnetic ground state among collinear orders", "method": {"name": "r²SCAN", "program": "dft", "known_error": "On compounds of Ce, Yb and the actinides in our tests, it told rightly whether a magnet has a net moment or is an antiferromagnet in 29 of 41, and gave moments to 30 of 43 that have no magnetic order."}, "notes": ["The moments are spins alone, and a site's is that within a sphere whose radius is about 0.4 of its atom's shortest bond.", "The values with spin–orbit coupling rest on a further run, with no atom moved and the spins started along c. All the others leave it out.", "r²SCAN binds trivalent Yb too weakly, by about 0.6 eV for each Yb atom beyond its usual error, and divalent YbCl₂ by 0.4, in our tests against measurement. It also puts Yb's filled 4f levels too high, which narrows the gap of a compound of divalent Yb or closes it.", "Beside the open 4f shell of trivalent Ce, Eu or Yb, the gap in r²SCAN usually opens at the 4f levels, and was 4 to 8 times too narrow in our tests on five oxides.", "With spin–orbit coupling a gap in r²SCAN is usually too narrow, so it needn't be nearer the real one than the gap without."], "caution": "Some of these results are doubtful; see the notes after them.", "values": {"magnetic_order": "ferromagnetic", "kind_of_order_is_decided_in_this_method": false, "net_moment_μB_per_formula_unit": 2.0, "magnetisation_T": 0.078, "site_moments_μB": {"Yb": 0.94}, "with_spin_orbit": {"sizes_of_spin_moments_μB": {"Yb": 0.86}, "net_spin_moment_μB_per_formula_unit": 1.83}, "without_it_on_the_same_k_points": {"sizes_of_spin_moments_μB": {"Yb": 0.94}, "net_spin_moment_μB_per_formula_unit": 2.0}, "list_of_orders": [{"order": "spins opposed in none of the Yb–Yb pairs at 3.76 Å, none at 4.98 Å, all at 5.41 Å and none at 6.65 Å", "energy_meV_per_magnetic_atom": -0.1}, {"order": "spins opposed in none of the Yb–Yb pairs at 3.76 Å, all at 4.98 Å, none at 5.41 Å and all at 6.65 Å", "energy_meV_per_magnetic_atom": -0.1}, {"order": "spins opposed in all of the Yb–Yb pairs at 3.76 Å, none at 4.98 Å, all at 5.41 Å and none at 6.65 Å", "energy_meV_per_magnetic_atom": -0.1}, {"order": "spins opposed in none of the Yb–Yb pairs at 3.76 Å, none at 4.98 Å, all at 5.41 Å and all at 6.65 Å", "energy_meV_per_magnetic_atom": -0.1}, {"order": "parallel spins", "energy_meV_per_magnetic_atom": 0}]}, "structure": {"cell": {"a": 5.414, "b": 8.092, "c": 8.06, "alpha": 112.76, "beta": 107.37, "gamma": 96.89}, "sites": [["Yb", "2i", 0.338, 0.2673, 0.4723], ["Zn", "1a", 0, 0, 0], ["Te", "2i", 0.3685, 0.7316, 0.8465], ["S", "2i", 0.0821, 0.7824, 0.2731], ["O", "2i", 0.0422, 0.2211, 0.9183], ["O", "2i", 0.054, 0.8006, 0.7607], ["O", "2i", 0.1264, 0.3136, 0.6864], ["O", "2i", 0.2058, 0.9748, 0.4276], ["O", "2i", 0.2952, 0.683, 0.2711], ["O", "2i", 0.3649, 0.5715, 0.6026], ["O", "2i", 0.3961, 0.0827, 0.1641]], "relaxed_in": "r²SCAN", "starting_structure": "a calculated one from the Materials Project"}, "ground_state": {"method": "r²SCAN", "program": "dft", "energy_above_hull_meV_per_atom": 0}, "notes_on_the_results": {"notes": ["By their coarse meshes of k-points, the list's energies can be several meV off.", "The lowest orders that were compared lie within 1 meV per magnetic atom of each other, so in this method the crystal would order only below about 10 K, if at all, unless other pairs of spins couple more strongly.", "The magnetic order is undecided, since the lowest states are too close to rank with confidence. One of them has opposed spins and no net moment, and the values are for another.", "No state is clearly lower than this one, of those found from 17 collinear starts. The list's distances and energies, per Yb, are from rougher runs with fewer k-points, on the structure relaxed from parallel spins. With the full k-points, and relaxed only where that promised a gain, the best other state lies 0.1 meV per Yb lower. That is so slight that parallel spins are shown by convention. In the rougher runs, an opposed order at +0.1 meV per Yb has a gap in r²SCAN that is 0.05 eV wider than parallel spins'. The list leaves out further states, from −0.1 up."]}}